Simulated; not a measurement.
{"step": "cyclo[CH(SiI3)CHCHCHCH]* → cyclo[CH(SiI2)CHCHCHCH]* + I*", "face": "CsCl-type RuSi(110)", "about": "Part of a network of reactions for the thermal atomic layer deposition of RuSi on itself. The slab was cut from the crystal at rev-vdW-DF2's lattice (a = 2.931 Å), and is 6.3 Å thick, with its lowest 50% of atoms held and Ru and Si outermost. In rev-vdW-DF2 it had the lowest surface energy of 8 endings of 5 low-index faces that aren't polar, each in its smallest cell, at chemical potentials midway between those of the film's equilibria with its two neighbouring solids. In rev-vdW-DF2's tests of this slab with Cl, CO and an adatom, a finer k-mesh than the energies' moved an energy of adsorption by up to 0.03 eV (1.5%), a wider cell (where the site was the same) by 0.02 eV (1.1%), and more held layers by 0.04 eV (2.2%), where the percentages are of those energies' mean size. The film is taken to be this form of the crystal, though it may grow in another, or be amorphous.", "method": "Plane-wave PAW DFT in our DFT code. rev-vdW-DF2 made the structures and vibrations, from starts that learned potentials proposed, and r²SCAN+rVV10, optB88-vdW and RPBE are single points on those structures. optB88-vdW is close kin to rev-vdW-DF2, so their agreement shows little, and RPBE has no dispersion, so it binds large fragments too weakly. A star marks what is adsorbed. Each fragment is alone in its cell on a clean face, where a film that grows is crowded and rough. Energies are electronic, with no zero-point energy unless they say so. The slab is Ru32Si32, with its lowest 32 atoms held, in a cell of 0.97 nm² by 25 Å, with a dipole correction. Its k-mesh is 2×2 shifted for structures and 3×3 for energies, which are extrapolated from a Gaussian smearing of 0.2 eV. Each energy had a search for lower electronic states. rev-vdW-DF2's also tested for a magnet, and the other methods have spin only where it found one. Wavenumbers are with the slab held still, so by the reduced mass the stretch of a bond to one of its atoms is too low, by up to about half where that atom is much the lighter. Reactants and products are each at their lowest found, and apart, from runs that aren't among those timed here. For a metal complex that any cycle doses, a whole silane, H2, O2, O3 and N2O, that is only among the forms in which it lands from the gas. Free molecules and solids were relaxed in rev-vdW-DF2 too, in cells and meshes of their own, and each method has one cutoff for them and the slab. Atoms count as bonded within 1.22 times the sum of their covalent radii plus 0.1 Å, and hollows of different stacking aren't told apart.", "search": "The learned potential PET-MAD began 18 scans and 40 guesses with the bonds half made, and refined the lowest, which it also tried at 24 other places. Another learned potential climbed from 32 copies of the lowest tops. DFT tried 1 of the lowest paths, and a lower one may exist. Moves between sites and conformers are taken to be faster than the step. One calculator jumped between all these structures, which is the likely cause of any warning on its trajectory's energy.", "known_errors": ["Against 15 barriers of small molecules on Ru, Rh, Ir and NiAl, derived from measurements (three are those of functionals that match molecular beams, one of them RPBE), the mean absolute error was 0.41 eV (46% of the mean size) in rev-vdW-DF2, 0.50 (55%) in r²SCAN+rVV10, 0.35 (39%) in optB88-vdW and 0.16 (18%) in RPBE. On average rev-vdW-DF2 put the 7 from the gas 0.56 eV (77%) too low, the 5 splittings on the surface 0.29 eV (31%) too low and the 3 recombinations 0.28 eV (22%) too high. In rev-vdW-DF2, 29 differences between them of over 0.2 eV (0.87 on average) were 58% off, and 86% had the right sign. So rev-vdW-DF2 missed our pass mark (0.2 eV and 25%, with differences under 50% off and 85% right in sign). RPBE met it. Trends between faces are barely tested. No measured case had a halogen, a precursor or a large ligand, or was on Mo or a silicide.", "A random 162 steps were searched again on PET-MAD alone, about three times as hard and from another seed. In rev-vdW-DF2 its top was over 0.1 eV lower (about 14% of a typical barrier) in 24, and that much higher in 11. Only 10 of the lower ones were converged saddles that lead to the products, and those were at most 0.5 eV lower.", "As a test of the program alone, VASP made r²SCAN+rVV10 single points on the same structures for 1099 steps of smaller fragments without spin. Its barriers differed from our DFT code's by a mean 0.004 eV (0.6% of their mean size), and by at most 0.03."], "outcome": "The top is a saddle that was converged on DFT's forces, with a negative curvature along its mode. DFT relaxations from its two sides gave the structures before and after it. Those could stop at 0.05 eV/Å, so either may be a shelf and no true minimum.", "top_above_the_reactants_eV": {"rev-vdW-DF2": 0.1, "r²SCAN+rVV10": 0.22, "optB88-vdW": 0.18, "RPBE": 0.83, "range": "0.73 eV, 220% of their mean size (0.12 eV without RPBE)"}, "top_above_the_free_molecule_eV": {"rev-vdW-DF2": -1.5, "r²SCAN+rVV10": -1.49, "optB88-vdW": -1.37, "RPBE": 0.87, "range": "2.37 eV, 181% of their mean size (0.13 eV without RPBE)", "signs": "differ, but only by RPBE's"}, "reaction_energy_eV": {"rev-vdW-DF2": -2.04, "r²SCAN+rVV10": -2.09, "optB88-vdW": -1.86, "RPBE": -1.21, "range": "0.88 eV, 49% of their mean size (0.23 eV without RPBE)", "signs": "agree"}, "rates": {"about": "By transition-state theory, at kT/h over the highest in free energy of the top and the two sides, with no tunnelling, diffusion or count of equivalent paths. Where two fragments meet, a constant is per site, and is to be multiplied by both coverages. The adsorbate's atoms vibrate harmonically on a rigid slab, with imaginary modes and those under 50 cm⁻¹ raised to that, which understates the entropy of what is loosely bound.", "°C": [200, 300, 400], "forward": {"rev-vdW-DF2_zero_point_change_to_the_top_eV": -0.03, "rev-vdW-DF2_prefactor_over_the_top_at_300_°C_per_s": "3.6e+12", "log10_rate_constant_per_s": {"rev-vdW-DF2": [11.8, 12.0, 12.1], "r²SCAN+rVV10": [10.5, 10.9, 11.1], "optB88-vdW": [10.9, 11.2, 11.5], "RPBE": [4.1, 5.6, 6.6], "range": [7.7, 6.4, 5.5], "range_without_RPBE": [1.3, 1.1, 1.0]}}, "backward": {"rev-vdW-DF2_zero_point_change_to_the_top_eV": -0.01, "rev-vdW-DF2_prefactor_over_the_top_at_300_°C_per_s": "5.0e+12", "log10_rate_constant_per_s": {"rev-vdW-DF2": [-9.9, -5.9, -3.2], "r²SCAN+rVV10": [-11.9, -7.6, -4.5], "optB88-vdW": [-8.9, -5.1, -2.4], "RPBE": [-8.9, -5.1, -2.4], "range": [3.0, 2.5, 2.1], "range_without_RPBE": [3.0, 2.5, 2.1]}}, "from_the_gas": {"about": "Of an ideal gas that is trapped at every collision, and then either leaves or takes this step, on 15 sites a nm².", "collisions_per_site_and_s_at_10_Pa": [3700.0, 3400.0, 3100.0], "log10_chance_per_collision": {"rev-vdW-DF2": [0.0, 0.0, 0.0], "r²SCAN+rVV10": [0.0, 0.0, 0.0], "optB88-vdW": [0.0, 0.0, 0.0], "RPBE": [-17.0, -15.3, -14.0], "range": [17.0, 15.3, 14.0], "range_without_RPBE": [0.0, 0.0, 0.0]}}}, "in_rev-vdW-DF2": {"apart": {"cyclo[CH(SiI3)CHCHCHCH]*": "C to 1 Ru (×4)", "I*": "I to 2 Ru", "cyclo[CH(SiI2)CHCHCHCH]*": "Si to 1 Ru and 1 Si; I to 1 Ru; C to 1 Ru (×4)"}, "along_the_path": {"before": {"eV_against_the_top_on_the_structures_mesh": -0.01, "parting_I1–Si2_Å": 2.6, "bonded": "I to 1 Ru (×2); C to 1 Ru (×4)"}, "top": {"eV_against_the_top_on_the_structures_mesh": 0.0, "parting_I1–Si2_Å": 2.73, "bonded": "I to 1 Ru (×2); C to 1 Ru (×4)"}, "after": {"eV_against_the_top_on_the_structures_mesh": -0.3, "parting_I1–Si2_Å": 3.93, "bonded": "I to 2 Ru; I to 1 Ru; C to 1 Ru (×4)"}}, "at_the_top": {"bonds_to_the_slab_Å": {"I1–Ru(s)": [2.84], "I4–Ru(s)": [2.85], "C7–Ru(s)": [2.35], "C9–Ru(s)": [2.32], "C11–Ru(s)": [2.33], "C13–Ru(s)": [2.34]}, "own_bonds_Å": {"I1–Si2": 2.73, "Si2–I3": 2.51, "Si2–I4": 2.66, "Si2–C5": 1.92, "C5–C7": 1.51, "C7–C9": 1.42, "C9–C11": 1.49, "C5–C13": 1.51, "C11–C13": 1.41}, "bader_charge_e": -0.44, "bader_charges_e": {"I1": -0.24, "Si2": 1.31, "I3": -0.39, "I4": -0.27, "C5": -0.62, "C7": -0.11, "C9": -0.11, "C11": -0.11, "C13": -0.11}, "work_function_eV": {"clean": 5.14, "with_it": 4.63}, "d_band_centre_of_the_bonded_atoms_when_clean_eV": -1.33, "largest_move_of_a_slab_atom_Å": 0.2, "wavenumbers_cm-1": "16i 15 22 46 46 57 67 79 85 141 159 199 215 258 309 327 341 435 568 661 748 771 773 792 870 901 945 966 966 1051 1061 1126 1234 1260 1309 1347 1391 2634 3089 3094 3102 3108", "structure_Å": "I1 0.00 0.00 2.69; Si2 0.18 2.46 3.85; I3 -0.42 3.31 6.13; I4 2.44 3.34 2.75; C5 -0.89 3.25 2.48; H6 -0.20 2.74 1.76; C7 -0.92 4.74 2.26; H8 -0.12 5.39 2.63; C9 -2.26 5.16 2.18; H10 -2.63 6.14 2.50; C11 -3.14 3.96 2.18; H12 -4.18 4.00 2.50; C13 -2.32 2.81 2.27; H14 -2.69 1.85 2.63; Ru(s) 0.31 0.58 -0.07; Ru(s) 2.05 3.03 -0.05; Ru(s) -1.37 5.36 0.04; Ru(s) -3.03 3.03 0.04"}}, "notes": ["cyclo[CH(SiI3)CHCHCHCH]* is taken as it lands from the gas, with no full bond from its Si to the slab. A form with one may be much lower, and may be the one in which it lands on another face."], "run_times": ["a search for a fragment's poses with the learned potential PET-MAD (78 atoms): 442 s on 16 vCPUs (AMD EPYC).", "a search for a step's saddles with the learned potential PET-MAD (78 atoms): 480 s on 16 vCPUs (AMD EPYC).", "rev-vdW-DF2 search for a saddle and its ends in our DFT code, with the learned potential PET-MAD choosing the steps (78 atoms): 307 s on 16 vCPUs (AMD EPYC).", "rev-vdW-DF2 relaxation of a slab in our DFT code (64 atoms): 22 s on 16 vCPUs (AMD EPYC).", "rev-vdW-DF2 single point on a slab in our DFT code, with a search for lower electronic states, 3 runs (64 to 78 atoms): 13 to 188 s each on 16 vCPUs (AMD EPYC).", "r²SCAN+rVV10 single point on a slab in our DFT code, with a search for lower electronic states, 2 runs (64 to 78 atoms): 79 to 101 s each on 16 vCPUs (AMD EPYC).", "optB88-vdW single point on a slab in our DFT code, with a search for lower electronic states, 2 runs (64 to 78 atoms): 22 to 34 s each on 16 vCPUs (AMD EPYC).", "RPBE single point on a slab in our DFT code, with a search for lower electronic states, 2 runs (64 to 78 atoms): 19 to 33 s each on 16 vCPUs (AMD EPYC).", "searches for saddles and their ends with a learned potential, and not DFT (78 atoms): 30 s on one shared H100.", "rev-vdW-DF2 force constants of an adsorbate by finite differences in our DFT code, 3 runs (78 atoms): 253 to 753 s each on 16 vCPUs (AMD EPYC, Intel Xeon)."]}